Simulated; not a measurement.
{"formula": "DyTiO3Cl", "space_group": "C2/m", "property": "orbital make-up of the electronic states", "method": {"name": "r²SCAN, with Löwdin's projections of the states", "program": "our DFT code", "known_error": "In our tests on 61 crystals, our DFT code and VASP agreed within 0.05 eV on a centre and 1 point on a share nine times in ten, but another choice of orbitals often changes a share by 10 to 60% of itself, and typically moves a centre by 0.1 eV, or by 0.3 for an early metal's d and 0.7 for a metal's p."}, "notes": ["Our DFT code projects the states on free atoms' orbitals, made orthogonal by Löwdin's method, and our own script averages over energy, so counts and shares are approximate.", "A shell's centre is the mean energy of the middle 80% of its filled states, over all its element's atoms, and its marks are the means around their 10% and 90% points. Its count includes its share of the bonds, so a formally empty shell has one too.", "What a shell has below the lowest energy that is counted, as in the 2s bands of N, O and F, is left out, so its count can be short.", "Energies are from the valence-band top, and states are counted down to −12 eV. A shell may have gaps between its marks, so its centre is a mean and needn't be a level. Weight in a distant band can pull a mark far out, and the centre too.", "The shares of the highest filled and the lowest empty state are means over any states that are degenerate with them. Those within 0.3 eV can differ, since a flatter band nearby can outweigh that state.", "The rest of the states lies in shells that aren't named, such as most elements' outer s, or in no orbital, as between the atoms. Most metals' empty p shells aren't projected on, so their neighbours' counts and shares take in part of that weight.", "The d shell of Dy is wide enough to take in part of the neighbours' states, so its weight in the filled states can be too high.", "The remaining notes are on the crystal's structure and ground state.", "Dy is calculated as trivalent, with its 4f electrons held in the core, so their moment and levels are left out. Its PAW file is pslibrary's, regenerated with an added f projector that was set by agreement with VASP.", "The gap in r²SCAN is usually too narrow, but the 4f levels that are left out, above all Pr's and Tb's, can really lie inside a wide gap, and make the real one narrower still."], "structure": {"cell": {"a": 9.758, "b": 3.886, "c": 9.818, "beta": 106.74}, "sites": [["Dy", "4i", 0.222, 0, 0.2043], ["Ti", "4i", 0.3811, 0, 0.57], ["O", "4i", 0.1684, 0, 0.4351], ["O", "4i", 0.3502, 0, 0.7483], ["O", "4i", 0.4222, 0, 0.3757], ["Cl", "4i", 0.113, 0, 0.9041]], "relaxed_in": "r²SCAN", "starting_structure": "a calculated one from the Materials Project"}, "values": {"filled_shells": {"Dy 5d": {"electrons_per_atom": 1.2, "centre_eV": -2.3, "lower_mark_eV": -3.5, "upper_mark_eV": -0.7}, "Ti 3d": {"electrons_per_atom": 1.9, "centre_eV": -2.73, "lower_mark_eV": -3.8, "upper_mark_eV": -1.0}, "O 2p": {"electrons_per_atom": 4.9, "centre_eV": -1.82, "lower_mark_eV": -3.6, "upper_mark_eV": -0.3}, "Cl 3p": {"electrons_per_atom": 5.5, "centre_eV": -1.61, "lower_mark_eV": -3.0, "upper_mark_eV": -0.5}}, "shares_within_0.3_eV_of_the_valence_band_top_percent": {"O 2p": 84, "Cl 3p": 11, "Dy 5d": 2, "Ti 3d": 1, "the rest": 2}, "shares_within_0.3_eV_of_the_conduction_band_bottom_percent": {"Ti 3d": 88, "O 2p": 9, "Dy 5d": 1, "the rest": 2}, "shares_of_the_highest_filled_state_percent": {"O 2p": 70, "Cl 3p": 27, "Dy 5d": 1, "the rest": 1}, "shares_of_the_lowest_empty_state_percent": {"Ti 3d": 88, "O 2p": 8, "Dy 5d": 3}}, "ground_state": {"method": "r²SCAN", "program": "our DFT code", "energy_above_hull_meV_per_atom": 0, "magnetic_order_without_4f_moments": "none"}, "run_times": {"this_property": ["Our DFT code, r²SCAN single point with density of states (12 atoms, 7×7×7 k-mesh, 16×16×16 k-mesh for the density of states): 57 s on 16 vCPUs (AMD EPYC)."]}}